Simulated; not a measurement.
{"material": "amorphous As₁₈S₈₂", "family": "infrared chalcogenide glasses", "design": {"base": "S", "second": "As", "second_percent": 18, "third": null, "third_percent": 0, "fourth": null, "fourth_percent": 0}, "nominal_atomic_percent": {"As": 18.0, "S": 82.0}, "method": "One cell of this glass, which learned potentials quenched from the melt and DFT then relaxed. One cell's values scatter about the glass's. The melts were cooled under a load, which was chosen to bring six trial glasses near their measured densities. So fast a quench leaves more disorder than a real glass has, and the composition may really crystallise or unmix. VASP then calculated the cells in r²SCAN+rVV10 at one k-point, without spin. A cell counts as relaxed if no force is over 0.15 eV/Å. A learned potential proposes how the ions follow a strain or a field, and directions in which it slides are pinned. That can leave one cell's modulus a fifth too high. The moduli are Voigt's averages, an upper bound. Neighbours are counted within 0.4 Å of the sum of their covalent radii but not across four-membered rings, and their means are over the atoms. The mean bond length averages each kind of bond's median. The formation energy is from the elements' crystals and molecules, whose runs had their own cutoff and k-meshes, with no correction. The electrons' responses are plain r²SCAN's. The spectrum is of independent electrons on a finer mesh, with the empty bands raised by HSE06's shift. Tauc's line is fitted where α is 100,000 to 400,000 per cm. The index is at 1550 nm, from that spectrum alone. The index leaves out the defects' absorption, below the Tauc gap or under 0.25 eV in r²SCAN. A nearly gapless cell's index can be a fifth from the others'.", "check_against_measurements": {"summary": "Against measurements on chalcogenide films and glasses, this method's mean error, and its root-mean-square error in a change, were: density 3% low and 4% (32 cases, and 1 with no value); Young's modulus 14% low and 20% (32 cases); index 7% high and 11% (18 cases); dielectric constant κ 4% high and 24% (8 cases, and 2 with no value); Tauc gap 22% low and 29% (27 cases). Over amorphous materials of all sorts, they were 1% high and 2% for 50 bond lengths, and 1% high and 13% for 53 coordination numbers. Between like materials the Tauc gap did no better than predicting no change. There were too few cases to judge dielectric constant κ. No formation energy or thermal conductivity was compared.", "properties": {"density": {"bar": "met", "least_change_taken_as_resolved": "10%"}, "Young's modulus": {"bar": "missed, with an error in a change of 20%, against a bar of 13% and 44% for predicting no change", "least_change_taken_as_resolved": "22%"}, "refractive index": {"bar": "missed, with an error in a change of 11%, against a bar of 3.5% and 22% for predicting no change", "least_change_taken_as_resolved": "13%"}, "mean bond length": {"bar": "missed, with an error in a change of 2.7% among films, against a bar of 2% and 22% for predicting no change", "least_change_taken_as_resolved": "4%"}, "mean coordination number": {"bar": "missed, with an error in a change of 13% (15% among films), against a bar of 10% and 69% for predicting no change", "least_change_taken_as_resolved": "17%"}}, "failed": {"Tauc gap, between like materials": "an error in a change of 29%, against a bar of 9% and 24% for predicting no change"}}, "atoms_in_the_cell": {"As": 18, "S": 82}, "density_g_per_cm3": 2.39, "youngs_modulus_gpa": 9.447, "mean_coordination": 2.18, "mean_bond_length_angstrom": 2.164, "formation_energy_ev_per_atom": 0.017, "bulk_modulus_gpa": 8.366, "shear_modulus_gpa": 3.601, "failures": [], "structure_from_the_learned_potential": {"cubic_cell_side_angstrom": 13.776, "positions_angstrom": {"As": [[7.515, 0.901, 8.19], [2.631, 1.392, 11.477], [12.201, 1.164, 8.414], [12.851, 3.251, 3.882], [0.896, 9.948, 11.437], [2.557, 7.54, 7.939], [8.449, 11.912, 6.738], [3.365, 4.347, 3.221], [5.487, 13.288, 10.894], [7.49, 3.403, 13.246], [13.031, 6.381, 5.481], [5.981, 3.316, 6.943], [13.748, 9.722, 1.728], [3.226, 4.534, 8.925], [0.201, 0.084, 3.348], [2.095, 4.05, 6.12], [10.896, 7.046, 9.731], [6.118, 4.699, 10.682]], "S": [[12.453, 5.498, 11.894], [0.792, 5.408, 0.505], [10.685, 7.984, 1.708], [3.616, 8.661, 9.615], [8.718, 7.749, 5.366], [2.703, 13.214, 5.459], [12.677, 1.206, 0.45], [1.38, 5.854, 8.961], [12.726, 12.021, 3.985], [10.828, 2.989, 4.915], [11.442, 9.075, 10.548], [6.539, 2.55, 11.391], [8.856, 10.462, 3.641], [12.643, 4.866, 0.095], [12.508, 8.498, 4.744], [3.193, 10.044, 1.927], [0.69, 1.108, 8.762], [9.411, 7.51, 0.209], [7.747, 11.924, 4.518], [8.784, 9.191, 12.954], [7.73, 6.77, 8.266], [5.932, 1.086, 6.551], [9.937, 3.748, 10.823], [2.75, 12.517, 13.07], [0.271, 13.608, 1.112], [3.954, 0.741, 9.744], [4.337, 6.164, 7.69], [9.257, 0.246, 6.906], [12.787, 13.159, 7.044], [12.498, 8.213, 0.663], [11.974, 3.823, 10.83], [3.024, 8.068, 1.27], [1.504, 7.878, 12.117], [1.41, 13.253, 11.686], [13.367, 9.184, 9.763], [9.823, 0.205, 10.753], [4.893, 10.036, 3.051], [7.858, 8.644, 3.788], [10.254, 0.252, 2.421], [9.424, 12.069, 11.319], [9.682, 3.267, 12.841], [5.234, 2.867, 1.86], [0.062, 3.068, 5.926], [4.237, 10.464, 6.313], [6.279, 5.265, 4.03], [2.341, 13.066, 3.454], [6.865, 10.447, 9.903], [1.92, 2.894, 2.184], [10.465, 10.936, 6.282], [8.606, 7.37, 10.003], [8.105, 11.804, 1.02], [11.087, 7.759, 7.617], [7.284, 13.387, 13.774], [4.332, 11.656, 12.103], [1.954, 3.735, 0.311], [5.436, 13.615, 0.914], [4.31, 9.093, 4.812], [7.4, 4.338, 5.45], [12.571, 5.474, 3.493], [2.115, 5.713, 4.642], [6.684, 4.257, 2.267], [8.889, 1.767, 2.642], [7.933, 3.136, 8.112], [3.907, 4.978, 11.061], [3.336, 8.046, 13.028], [2.406, 10.288, 9.714], [5.686, 11.896, 9.078], [11.068, 5.966, 6.582], [3.568, 2.81, 4.858], [7.262, 10.076, 0.251], [7.435, 8.328, 6.977], [2.385, 11.395, 6.336], [0.506, 8.905, 3.795], [11.877, 0.188, 10.435], [10.891, 0.222, 0.455], [8.851, 10.931, 9.675], [5.638, 0.939, 2.612], [6.788, 5.501, 12.685], [12.029, 11.06, 2.352], [1.165, 2.543, 10.19], [9.936, 3.47, 3.13], [11.755, 11.518, 7.734]]}}, "structure_relaxed_by_dft": {"cubic_cell_side_angstrom": 14.032, "positions_angstrom": {"As": [[7.62, 0.777, 8.389], [2.751, 1.593, 11.73], [12.546, 1.469, 8.654], [13.017, 3.336, 3.861], [1.125, 10.049, 11.145], [3.005, 7.45, 7.97], [8.911, 12.206, 6.978], [3.359, 4.368, 3.162], [5.342, 13.469, 11.394], [7.645, 3.245, 13.501], [13.113, 6.567, 5.368], [6.005, 3.096, 6.924], [13.892, 10.202, 1.839], [3.496, 4.425, 8.957], [0.172, 0.16, 3.384], [2.086, 4.06, 6.084], [11.24, 7.186, 9.414], [6.49, 4.65, 10.868]], "S": [[12.591, 5.742, 11.99], [0.769, 5.698, 0.333], [10.926, 8.222, 1.64], [3.981, 8.647, 9.651], [7.844, 7.77, 5.928], [2.767, 13.558, 5.317], [12.715, 1.261, 0.548], [1.744, 5.865, 9.053], [12.912, 12.425, 4.152], [10.985, 3.072, 4.897], [11.916, 9.206, 10.217], [7.016, 2.482, 11.469], [9.205, 10.315, 4.249], [12.83, 5.319, 13.995], [12.644, 8.66, 4.565], [3.123, 10.238, 1.841], [0.797, 1.445, 8.947], [9.688, 7.636, 0.168], [8.538, 12.181, 4.712], [8.734, 9.253, 13.294], [7.64, 7.211, 8.999], [6.001, 0.824, 6.775], [10.152, 3.749, 11.2], [2.737, 13.124, 13.474], [0.102, 13.941, 1.146], [3.94, 0.608, 10.031], [4.688, 5.968, 7.685], [9.463, 0.357, 7.114], [13.126, 13.819, 7.169], [12.741, 8.676, 0.665], [12.173, 3.91, 11.15], [2.693, 8.337, 1.127], [1.637, 8.029, 12.036], [1.347, 13.903, 12.155], [13.864, 9.174, 9.499], [10.239, 0.354, 11.071], [4.77, 9.999, 3.027], [7.547, 9.034, 4.419], [10.352, 0.173, 2.483], [9.931, 12.474, 11.703], [9.893, 3.334, 13.231], [5.247, 2.616, 1.93], [13.999, 3.238, 5.921], [4.181, 10.752, 6.228], [6.487, 4.959, 4.025], [2.28, 13.318, 3.343], [7.237, 10.841, 10.614], [1.793, 3.094, 2.064], [11.041, 11.312, 6.736], [9.137, 7.637, 10.318], [8.347, 11.734, 1.356], [10.899, 7.97, 7.332], [7.519, 13.269, 0.254], [3.952, 11.909, 12.368], [1.853, 3.966, 0.211], [5.651, 13.553, 1.066], [4.047, 9.269, 4.835], [7.532, 3.942, 5.456], [12.808, 5.543, 3.393], [2.166, 5.73, 4.601], [6.8, 3.941, 2.272], [8.999, 1.675, 2.711], [7.785, 3.051, 8.354], [4.246, 4.833, 11.096], [3.313, 8.19, 13.195], [2.771, 10.258, 9.526], [5.897, 12.072, 9.67], [10.975, 6.296, 6.159], [3.475, 2.77, 4.758], [7.458, 10.02, 0.665], [7.213, 8.754, 7.72], [2.407, 11.806, 6.309], [0.443, 9.207, 3.802], [12.271, 0.389, 10.626], [10.972, 0.204, 0.527], [9.179, 11.312, 10.162], [5.695, 0.734, 2.699], [6.874, 5.326, 13.006], [12.112, 11.408, 2.607], [1.36, 2.826, 10.385], [10.045, 3.416, 3.112], [12.309, 12.13, 8.05]]}}, "run_times": ["melt and quench on a learned NEP in LAMMPS, and an anneal on PET-MAD-S 1.6, 6 runs (100 atoms): 1,095 to 1,455 s each on 4 vCPUs (AMD EPYC).", "r²SCAN+rVV10 relaxation in VASP, 6 runs (100 atoms): 422 to 1,596 s each on 16 vCPUs (AMD EPYC, Intel Xeon).", "r²SCAN response to a field in VASP, with no result: 66 s on 16 vCPUs (Intel Xeon).", "r²SCAN+rVV10 elastic constants in VASP, 6 runs (100 atoms): 971 to 1,699 s each on 16 vCPUs (AMD EPYC, Intel Xeon).", "HSE06 levels in VASP, 4 runs (100 atoms): 150 to 1,166 s each on 16 vCPUs (AMD EPYC, Intel Xeon).", "r²SCAN optical spectrum in VASP, 4 runs (100 atoms): 432 to 711 s each on 16 vCPUs (AMD EPYC).", "r²SCAN response to a field in VASP, 3 runs (100 atoms): 1,943 to 4,174 s each on 16 vCPUs (AMD EPYC, Intel Xeon).", "r²SCAN+rVV10 force constants in VASP, 2 runs (100 atoms): 482 to 685 s each on 16 vCPUs (AMD EPYC, Intel Xeon)."]}